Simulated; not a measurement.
{"material": "MgCuBi", "space_group": "F-43m (216)", "method": "Plane-wave PAW DFT in our DFT code, on a perfect, fully ordered crystal, which may really be disordered, or stable only at another pressure or temperature. The main method, r²SCAN, relaxed it at 0 K within its space group, and searched its primitive cell for a lower electronic or magnetic state. Its Fermi surface is in r²SCAN, PBEsol, LAK (the meta-GGA of Lebeda, Aschebrock and Kümmel), HSE06 and r²SCAN with spin–orbit coupling, all from that structure and any moments, with no further search. Spin–orbit coupling is left out unless it's named. The interpolated bands were cut into sheets at a row of energies, for a thermal mean at 295 K, and Chambers's formula was summed over the electrons' semiclassical orbits on them, without magnetic breakdown. Except in any section on phonons, the scattering isn't calculated. Every state is assumed to have either the same mean free path λ or the same relaxation time, whose size then cancels from the weak-field Hall coefficient.", "definitions": "The Hall tensor R is that of E = (R B) × J, and is negative for electrons. Its mean is a third of its trace. The Hall density is 1/|eR|, from that mean, and counts the carriers only for a single round pocket. ρλ is the resistivity times an equal path, and its mean is that of the mean conductivity. The Hall mobility is the size of the mean R over the mean resistivity, so in an anisotropic metal it mixes directions. It's left out where the anisotropy is extreme, or puts it above the mobility for every choice of axes. The ballistic conductance is per area of the named plane. x lies along a, y in the plane of a and b, and z at right angles to both.", "tests": "Our tests, as shares of a Hall tensor's largest component (or of 0.5e-10 m³/C, if that is more), for assumed scattering: in the main method, finer meshes and sheets moved about 4,000 metals' tensors at 0 K by a median 0.3%, about one in 100 by over 10%, and the worst by 56%. Our own sum over the triangles stands in for the orbits where the usual sheets failed, where ρλ differs over tenfold between directions, or where the tensors at 0 and 295 K lie very far apart. In PBEsol, VASP with BoltzTraP2 repeated 131 cells of up to 8 atoms within a median 2.5% for equal paths and 5% for equal times, though a tenth were over about 20% off, and the worst 73%. The finer settings moved the mean transverse magnetoresistance at 100 T nm by a median 0.3% of itself and up to 20%, where it's over 0.001%. HSE06's k-mesh is twice as coarse as the others', and neither it nor the phonons' meshes were tested.", "lab_check": "Our Hall coefficients missed their lab check, which was fixed beforehand for equal paths. In 15 nonmagnetic compounds at room temperature, two of them silicides and none an aluminide, the main method's differed from the measured ones by a median 59%, with one sign wrong, and 5 of 14 elements' signs were wrong too. For equal times the compounds' differed by 57%, with no sign wrong. With the phonons' own scattering they differed by 39%, with no sign wrong, in the 14 that gave a value. Most of the measurements are of films or were read off figures, and three doubtful ones were left out. Other studies of three of our worst misses, which we looked for only afterwards, differ from those used by up to tenfold and lie nearer to ours, so these figures may overstate our errors up to twofold.", "series": ["Crystals in F-43m with 1 Cu, 1 Mg and 1 X in the primitive cell: Hall coefficients"], "doubts": ["Some of these results are doubtful; see the notes after them."], "with_the_phonons'_scattering": {"method": "The linearised Boltzmann equation was solved at 295 K, at each functional's own 0 K lattice and without spin–orbit coupling, with harmonic phonons and their couplings from density-functional perturbation theory. It leaves out thermal expansion, anharmonicity, defects and all other scattering. The mean free path is ρλ over the resistivity, averaged over three axes.", "doubts": ["Some of these results are doubtful; see the notes after them."], "by_method": {"r²SCAN": {"Hall_coefficient_1e-10_m3_C": 1.34, "resistivity_uohm_cm": 17.5, "mean_free_path_nm": 20.2, "Hall_mobility_cm2_V_s": 7.7, "cell_lengths_A": [6.36, 6.36, 6.36]}, "PBEsol": {"Hall_coefficient_1e-10_m3_C": 0.892, "resistivity_uohm_cm": 14.4, "mean_free_path_nm": 19.0, "Hall_mobility_cm2_V_s": 6.2, "cell_lengths_A": [6.337, 6.337, 6.337]}, "RPBE": {"Hall_coefficient_1e-10_m3_C": 0.128, "resistivity_uohm_cm": 17.0, "mean_free_path_nm": 16.0, "Hall_mobility_cm2_V_s": 0.75, "cell_lengths_A": [6.51, 6.51, 6.51]}}, "the_resistivity's_lab_check": "This method missed its lab check. At room temperature the main method differed from the measured phonon-limited resistivities of 10 compounds by a factor of 1.6 on average (7 too low). Studies of one compound can differ by 70%. It differed from 16 less certain values, most of which include defects' resistance, by a factor of 1.9 on average (15 too low).", "notes_on_the_results": {"doubts": ["In RPBE the program puts the Hall tensor's numerical error at over 5%."]}}, "Hall_coefficient_at_295_K_for_assumed_scattering_1e-10_m3_C": {"r²SCAN": {"equal_mean_free_paths": 1.53, "equal_relaxation_times": 1.85}, "PBEsol": {"equal_mean_free_paths": 1.07, "equal_relaxation_times": 1.3}, "LAK": {"equal_mean_free_paths": 1.22, "equal_relaxation_times": 1.15}, "HSE06": {"equal_mean_free_paths": 1.5, "equal_relaxation_times": -0.163}, "r²SCAN with spin–orbit coupling": {"equal_mean_free_paths": -6.88, "equal_relaxation_times": -9.56}}, "its_mean_for_equal_paths": {"sign": "The methods disagree on its sign.", "range_across_methods_1e-10_m3_C": 8.41, "as_percent_of_their_mean_size": 340.0, "equal_times_give_the_opposite_sign_in": ["HSE06"]}, "from_that_mean": {"r²SCAN": {"sign": "as of holes", "Hall_density_1e22_per_cm3": 4.09, "Hall_density_per_atom": 0.877, "Hall_mobility_for_each_nm_of_path_cm2_V_s": 0.432}, "PBEsol": {"sign": "as of holes", "Hall_density_1e22_per_cm3": 5.84, "Hall_density_per_atom": 1.25, "Hall_mobility_for_each_nm_of_path_cm2_V_s": 0.394}, "LAK": {"sign": "as of holes", "Hall_density_1e22_per_cm3": 5.11, "Hall_density_per_atom": 1.1, "Hall_mobility_for_each_nm_of_path_cm2_V_s": 0.37}}, "by_band_in_r²SCAN_for_equal_paths": {"about": "The bands near the Fermi level, upwards in energy, but for those with next to no part. Two that a screw axis sticks together on a face of the zone count as one.", "bands": [{"percent_of_the_conductivity": 11.9, "part_of_the_mean_Hall_coefficient_1e-10_m3_C": 4.15}, {"percent_of_the_conductivity": 43.0, "part_of_the_mean_Hall_coefficient_1e-10_m3_C": 8.55}, {"percent_of_the_conductivity": 45.1, "part_of_the_mean_Hall_coefficient_1e-10_m3_C": -11.2}]}, "magnetoresistance": {"about": "The rise of the resistivity in a field, in % and to no finer than 0.001, for equal paths. It depends only on the field times the path. A mean is over fields and currents along x, y and z. These values have no lab check.", "transverse_mean": {"r²SCAN": {"100 T nm": 1.9, "1000 T nm": 68.0}, "PBEsol": {"100 T nm": 1.8, "1000 T nm": 58.0}, "LAK": {"100 T nm": 1.8, "1000 T nm": 64.0}, "HSE06": {"100 T nm": 1.8, "1000 T nm": 67.0}, "r²SCAN with spin–orbit coupling": {"100 T nm": 1.1, "1000 T nm": 44.0}}, "longitudinal_mean": {"r²SCAN": {"100 T nm": 1.5, "1000 T nm": 23.0}, "PBEsol": {"100 T nm": 1.7, "1000 T nm": 24.0}, "LAK": {"100 T nm": 1.4, "1000 T nm": 22.0}, "HSE06": {"100 T nm": 1.4, "1000 T nm": 23.0}, "r²SCAN with spin–orbit coupling": {"100 T nm": 0.17, "1000 T nm": 3.4}}}, "Fermi_surface": {"r²SCAN": {"rho_lambda_1e-16_ohm_m2": 35.3, "mean_speed_1e5_m_s": 7.85, "ballistic_conductance_1e15_S_m2": {"(001)": 0.208, "(110)": 0.212, "(111)": 0.216}}, "PBEsol": {"rho_lambda_1e-16_ohm_m2": 27.2, "mean_speed_1e5_m_s": 8.21, "ballistic_conductance_1e15_S_m2": {"(001)": 0.27, "(110)": 0.274, "(111)": 0.282}}, "LAK": {"rho_lambda_1e-16_ohm_m2": 33.0, "mean_speed_1e5_m_s": 8.15, "ballistic_conductance_1e15_S_m2": {"(001)": 0.223, "(110)": 0.227, "(111)": 0.231}}, "HSE06": {"rho_lambda_1e-16_ohm_m2": 35.3, "mean_speed_1e5_m_s": 8.45, "ballistic_conductance_1e15_S_m2": {"(001)": 0.208, "(110)": 0.212, "(111)": 0.216}}, "r²SCAN with spin–orbit coupling": {"rho_lambda_1e-16_ohm_m2": 40.3, "mean_speed_1e5_m_s": 7.38, "ballistic_conductance_1e15_S_m2": {"(001)": 0.166, "(110)": 0.187, "(111)": 0.2}}}, "at_0_K": {"Hall_coefficient_1e-10_m3_C": {"r²SCAN": {"equal_mean_free_paths": 1.53, "equal_relaxation_times": 1.86}, "r²SCAN with spin–orbit coupling": {"equal_mean_free_paths": -6.92, "equal_relaxation_times": -9.67}}, "largest_change_of_a_component_with_finer_meshes_and_sheets_in_r²SCAN": {"equal_mean_free_paths": {"1e-10_m3_C": 0.001, "percent_of_the_largest_component": 0.1}, "equal_relaxation_times": {"1e-10_m3_C": 0.013, "percent_of_the_largest_component": 0.7}}}, "copper_calculated_likewise": {"Hall_coefficient_at_295_K_1e-10_m3_C": {"with_the_phonons'_scattering": {"r²SCAN": -0.399, "PBEsol": -0.389, "RPBE": -0.477}, "equal_mean_free_paths": {"r²SCAN": -0.357, "PBEsol": -0.358, "LAK": -0.35, "HSE06": -0.375}, "equal_relaxation_times": {"r²SCAN": -0.452, "PBEsol": -0.453, "LAK": -0.444, "HSE06": -0.472}}, "transverse_magnetoresistance_at_100_T_nm_percent": {"r²SCAN": 0.027, "PBEsol": 0.027, "LAK": 0.027, "HSE06": 0.028}}, "structure_in_r²SCAN": {"conventional_cell": {"lengths_A": [6.3602, 6.3602, 6.3602], "angles_deg": [90.0, 90.0, 90.0]}, "primitive_vectors_A": [[0.0, 3.1801, 3.1801], [3.1801, 0.0, 3.1801], [3.1801, 3.1801, 0.0]], "fractional_sites": [["Mg", 0.0, 0.0, 0.0], ["Cu", 0.25, 0.25, 0.25], ["Bi", 0.5, 0.5, 0.5]]}, "notes_on_the_results": {"doubts": ["In r²SCAN its bands' parts of the mean Hall coefficient for equal paths nearly cancel, so unequal scattering could change even its sign."]}, "run_times": ["r²SCAN relaxation of the crystal, with a search for lower electronic states, in our DFT code (3 atoms): 21 s on 32 vCPUs (AMD EPYC).", "r²SCAN Fermi sheets at 295 K, with their orbits in a magnetic field, in our DFT code (3 atoms): 60 s on 16 vCPUs (AMD EPYC).", "r²SCAN Fermi sheets at 0 K, with their orbits in a magnetic field, in our DFT code, 2 runs (3 atoms): 10 to 18 s each on 16 vCPUs (AMD EPYC).", "PBEsol Fermi sheets at 295 K, with their orbits in a magnetic field, in our DFT code (3 atoms): 48 s on 16 vCPUs (Intel Xeon).", "LAK Fermi sheets at 295 K, with their orbits in a magnetic field, in our DFT code (3 atoms): 52 s on 16 vCPUs (AMD EPYC).", "HSE06 Fermi sheets at 295 K, with their orbits in a magnetic field, in our DFT code (3 atoms): 51 s on 16 vCPUs (AMD EPYC).", "r²SCAN with spin–orbit coupling Fermi sheets at 295 K, with their orbits in a magnetic field, in our DFT code (3 atoms): 66 s on 16 vCPUs (Intel Xeon).", "r²SCAN with spin–orbit coupling Fermi sheets at 0 K, with their orbits in a magnetic field, in our DFT code (3 atoms): 17 s on 16 vCPUs (Intel Xeon).", "r²SCAN phonons and their Hall coefficient, in our DFT code (3 atoms): 632 s on 32 vCPUs (AMD EPYC).", "PBEsol relaxation of the crystal, with a search for lower electronic states, in our DFT code (3 atoms): 13 s on 32 vCPUs (AMD EPYC).", "PBEsol phonons and their Hall coefficient, in our DFT code (3 atoms): 567 s on 32 vCPUs (Intel Xeon).", "RPBE relaxation of the crystal, with a search for lower electronic states, in our DFT code (3 atoms): 28 s on 32 vCPUs (AMD EPYC 9755).", "RPBE phonons and their Hall coefficient, in our DFT code (3 atoms): 507 s on 32 vCPUs (AMD EPYC)."]}